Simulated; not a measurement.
{"formula": "AlNb0.25Ta0.75O4", "space_group": "C2/m", "property": "random alloy", "of": {"alloy": "AlNb1-xTaxO4", "x": 0.75}, "method": {"name": "r²SCAN on a special quasirandom cell of 120 atoms, at 0 K and without the entropy of mixing; the gap is HSE06's without spin–orbit coupling, self-consistent on one k-point, plus what a dense mesh adds in the end members, and with degenerate band edges averaged", "program": "The DFT code, and icet 4.0 for the arrangement", "known_error": "In our tests on 35 oxides of early transition metals to which it gave over 4 eV, HSE06's gap was always wider than the measured one, mostly an edge of absorption, by 1.0 eV on average; in 15 alloys, mostly of tetrahedral semiconductors, its bowing was 0.2 eV off on average."}, "notes": ["A point with no name holds a band edge of an end member, and in the alloy may lie on a valley's slope.", "In our tests two codes' mixing energies differed by up to 1.3 meV per atom, which here would be 0.04 eV in the interaction parameter.", "The formation energy is relative to fcc Al, bcc Ta, bcc Nb and O₂ molecules.", "Our list of phases has no other structure of this formula, so none was compared.", "Coordinates of k are in the reciprocal axes of the conventional cell."], "values": {"band_gap_eV": 5.41, "band_gap_with_spin_orbit_eV": 5.41, "gap_type": "indirect", "valence_top_at": "near k = (0.99, 0.42, −0.49)", "conduction_bottom_at": "zone-boundary point k = (0, 0, 0.5)", "least_direct_gap_eV": 5.75, "gaps_to_the_conduction_edge_at_other_points_eV": {"near k = (0.45, 0, 0.31)": 5.47, "near k = (0.83, 0, −0.17)": 5.55}, "bowing_at_this_x_eV": 1.07, "end_members_gaps_in_this_structure_eV": {"AlNbO4": 5.12, "AlTaO4": 5.78}, "mixing_energy_meV_per_atom": 0.2, "interaction_parameter_eV_per_shared_site": 0.006, "formation_energy_eV_per_atom": -3.173, "density_g_per_cm3": 5.89, "volume_Å3_per_atom": 11.75, "volume_above_vegards_law_percent": 0.0}, "structure": {"cell": {"a": 12.131, "b": 3.775, "c": 6.463, "beta": 107.71}, "sites": [["Al", "4i", 0.2012, 0, 0.3214], [{"Nb": 0.25, "Ta": 0.75}, "4i", 0.1055, 0, 0.7343], ["O", "4i", 0.0575, 0, 0.3641], ["O", "4i", 0.1412, 0, 0.0261], ["O", "4i", 0.2625, 0, 0.642], ["O", "4i", 0.3583, 0, 0.2972]], "relaxed_in": "r²SCAN", "starting_structure": "one between the relaxed AlNbO4 and AlTaO4, both begun in the structure of AlNbO4, which is a calculated one from the Materials Project"}, "ground_state": {"method": "r²SCAN", "program": "dft", "energy_above_hull_meV_per_atom": 6}, "notes_on_the_results": {"notes": ["Among measured and predicted phases the hull is of AlTaO4 (Pbcn) and AlNbO4 (C2/m), and lies 6 meV per atom below the end members in this structure, from which the mixing energy is taken.", "The structure is the supercell's average, in AlNbO4's symmetry, and the atoms lie up to 0.02 Å from its sites. A learned potential took the relaxation's first steps, and DFT finished it."]}, "run_times": {"this_property": ["r²SCAN single point, 6 runs (12 atoms): from 6 s (72 k-points, spin-polarised) to 15 s (288 k-points) on 4 vCPUs (AMD EPYC), summing to 55 s.", "r²SCAN relaxation, 2 runs (12 atoms, 72 k-points, 6 steps): 5 to 11 s each on 4 vCPUs (AMD EPYC).", "r²SCAN relaxation (120 atoms, 2×2×2 k-mesh, 5 steps): 75 s on 16 vCPUs (AMD EPYC).", "r²SCAN single point with band energies, 3 runs: from 5 s (12 atoms, 72 k-points, bands at 142 k-points) to 40 s (120 atoms, 1 k-point, bands at 9 k-points) on 16 vCPUs (AMD EPYC), summing to 52 s.", "r²SCAN single point with band energies, 6 runs (12 atoms): from 5 s (72 k-points, bands at 15 k-points) to 10 s (72 k-points, bands at 53 k-points) on 4 vCPUs (AMD EPYC), summing to 39 s.", "The learned potential PET-MAD, first guess at the structure, which DFT may not use (12 atoms): 12 s on 4 vCPUs (AMD EPYC).", "The learned potential PET-MAD, relaxations of the shaken end members, with the choice of their supercell (120 atoms): 70 s on 4 vCPUs (AMD EPYC).", "HSE06 single point with band energies, 4 runs (12 atoms, bands at 6 k-points): from 12 s (36 k-points) to 23 s (10 k-points) on 16 vCPUs (AMD EPYC), summing to 63 s.", "icet and the learned potential PET-MAD, search for a special quasirandom structure, and its relaxation to start DFT from (120 atoms): 47 s on 4 vCPUs (AMD EPYC).", "r²SCAN+SOC single point with band energies, 2 runs (12 atoms, 10 k-points, bands at 6 k-points): 8 s each on 4 vCPUs (AMD EPYC).", "HSE06 single point with unfolded bands (120 atoms, 1 k-point, bands at 6 k-points): 30 min on 16 vCPUs (AMD EPYC).", "Together these used 9.2 vCPU-hours.", "Its runs, timed or not, include those on its pure end members."]}}